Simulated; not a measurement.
{"formula": "CaSnO3", "space_group": "Imma", "property": "infrared spectrum", "method": {"name": "r²SCAN, from the harmonic vibrations at Γ and the Born charges", "program": "dft", "known_error": "In our tests of r²SCAN on 200 measured infrared and Raman lines of 41 crystals, half of the frequencies were within 1.6% and nine in ten within 7%, soft ones worst, but no intensity was compared with a measurement."}, "notes": ["By symmetry, the optical modes are 3Ag + 2B1g + 3B2g + 4B3g, seen in Raman spectra alone; 5B1u + 4B2u + 4B3u, seen in infrared spectra alone; and 2Au, seen in neither.", "Only a few kinds of bond are examined in naming a mode's motion, so it may also stretch others.", "The lines are at their harmonic, transverse frequencies. Stability away from Γ wasn't calculated. Intensities are areas, averaged over directions and for a mole of the formula as it's written. A relative one has the largest as 100, and is null where symmetry forbids the line. Brackets give the direction of the field that is absorbed. Only the main shares of the kinetic energy are given.", "The values leave out spin–orbit coupling.", "The remaining notes are on the crystal's structure and ground state.", "The gap in r²SCAN is typically 20 to 30% too narrow, by our tests."], "caution": "Some of these results are doubtful; see the notes after them.", "values": {"infrared_active_lines": 13, "strongest_line_cm-1": 316, "its_intensity_km_per_mol": 505, "total_intensity_km_per_mol": 3742, "highest_polar_longitudinal_frequency_cm-1": 766, "lines": [{"frequency_cm-1": 50, "symmetry": "B3u (∥ a)", "relative_intensity": 53, "raman_active": false, "kinetic_energy": "O 59%, Ca 40%"}, {"frequency_cm-1": 106, "symmetry": "B1g", "relative_intensity": null, "raman_active": true, "kinetic_energy": "O 100%"}, {"frequency_cm-1": 117, "symmetry": "B2g", "relative_intensity": null, "raman_active": true, "kinetic_energy": "Ca 57%, O 43%"}, {"frequency_cm-1": 198, "symmetry": "B2u (∥ b)", "relative_intensity": 9, "raman_active": false, "kinetic_energy": "Ca 69%, Sn 30%"}, {"frequency_cm-1": 209, "symmetry": "B3g", "relative_intensity": null, "raman_active": true, "kinetic_energy": "Ca 100%"}, {"frequency_cm-1": 230, "symmetry": "B3u (∥ a)", "relative_intensity": 0, "raman_active": false, "kinetic_energy": "Ca 40%, O 38%, Sn 22%"}, {"frequency_cm-1": 231, "symmetry": "B2g", "relative_intensity": null, "raman_active": true, "kinetic_energy": "O 59%, Ca 41%"}, {"frequency_cm-1": 235, "symmetry": "B1u (∥ c)", "relative_intensity": 4, "raman_active": false, "kinetic_energy": "Ca 68%, Sn 29%"}, {"frequency_cm-1": 238, "symmetry": "Ag", "relative_intensity": null, "raman_active": true, "kinetic_energy": "Ca 92%"}, {"frequency_cm-1": 246, "symmetry": "B2u (∥ b)", "relative_intensity": 80, "raman_active": false, "kinetic_energy": "Sn 54%, O 34%"}, {"frequency_cm-1": 252, "symmetry": "B1u (∥ c)", "relative_intensity": 15, "raman_active": false, "kinetic_energy": "Sn 89%"}, {"frequency_cm-1": 258, "symmetry": "Au", "relative_intensity": null, "raman_active": false, "kinetic_energy": "Sn 65%, O 35%"}, {"frequency_cm-1": 272, "symmetry": "B3u (∥ a)", "relative_intensity": 96, "raman_active": false, "kinetic_energy": "O 86%"}, {"frequency_cm-1": 312, "symmetry": "Au", "relative_intensity": null, "raman_active": false, "kinetic_energy": "O 65%, Sn 35%"}, {"frequency_cm-1": 316, "symmetry": "B1u (∥ c)", "relative_intensity": 100, "raman_active": false, "kinetic_energy": "O 85%"}, {"frequency_cm-1": 329, "symmetry": "B2u (∥ b)", "relative_intensity": 82, "raman_active": false, "kinetic_energy": "Sn 54%, O 46%"}, {"frequency_cm-1": 335, "symmetry": "Ag", "relative_intensity": null, "raman_active": true, "kinetic_energy": "O 93%"}, {"frequency_cm-1": 398, "symmetry": "B3g", "relative_intensity": null, "raman_active": true, "kinetic_energy": "O 100%"}, {"frequency_cm-1": 400, "symmetry": "B2g", "relative_intensity": null, "raman_active": true, "kinetic_energy": "O 98%"}, {"frequency_cm-1": 400, "symmetry": "B1u (∥ c)", "relative_intensity": 69, "raman_active": false, "kinetic_energy": "O 90%"}, {"frequency_cm-1": 458, "symmetry": "Ag", "relative_intensity": null, "raman_active": true, "kinetic_energy": "O 100%"}, {"frequency_cm-1": 500, "symmetry": "B3g", "relative_intensity": null, "raman_active": true, "kinetic_energy": "O 100%", "motion": "stretches Sn–O"}, {"frequency_cm-1": 530, "symmetry": "B1g", "relative_intensity": null, "raman_active": true, "kinetic_energy": "O 100%", "motion": "stretches Sn–O"}, {"frequency_cm-1": 611, "symmetry": "B2u (∥ b)", "relative_intensity": 69, "raman_active": false, "kinetic_energy": "O 96%", "motion": "stretches Sn–O"}, {"frequency_cm-1": 642, "symmetry": "B3u (∥ a)", "relative_intensity": 99, "raman_active": false, "kinetic_energy": "O 94%", "motion": "stretches Sn–O"}, {"frequency_cm-1": 685, "symmetry": "B1u (∥ c)", "relative_intensity": 66, "raman_active": false, "kinetic_energy": "O 95%", "motion": "stretches Sn–O"}, {"frequency_cm-1": 753, "symmetry": "B3g", "relative_intensity": null, "raman_active": true, "kinetic_energy": "O 100%", "motion": "stretches Sn–O"}]}, "structure": {"cell": {"a": 5.64, "b": 7.916, "c": 5.608}, "sites": [["Ca", "4e", 0, 0.25, 0.4782], ["Sn", "4a", 0, 0, 0], ["O", "4e", 0, 0.25, 0.8907], ["O", "8g", 0.25, 0.0618, 0.25]], "relaxed_in": "r²SCAN", "starting_structure": "a calculated one from the Open Quantum Materials Database"}, "ground_state": {"method": "r²SCAN", "program": "dft", "energy_above_hull_meV_per_atom": 30, "magnetic_order": "none"}, "notes_on_the_results": {"notes": ["The second strongest line, at 642 cm⁻¹, is 99% as strong as the strongest, so a small error could make them change places.", "The Born charges, as means over directions and each element's atoms, are 2.45 for Ca, 4.21 for Sn and −2.22 for O. A line's dipole needn't follow from the mean Born charges, since their principal values run from −3.00 to −1.67 for O.", "The polar mode at 50 cm⁻¹ is so soft that a small error in the forces would move it far.", "The remaining notes are on the crystal's structure and ground state.", "The crystal lies 30 meV per atom above another structure of this formula, a measured one (COD 9015404) in space group Pnma."]}, "run_times": {"this_property": ["r²SCAN DFPT Γ-point phonons, permittivity and Born charges with their ground state (10 atoms, 4×4×4 k-mesh, further k-points of its own for the field's response): 13 s on 16 vCPUs (AMD EPYC).", "r²SCAN DFPT Γ-point phonons with their ground state (10 atoms, 300 k-points): 23 s on 16 vCPUs (AMD EPYC).", "Together these used 9.6 vCPU-minutes."]}}